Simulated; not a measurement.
{"material": "amorphous As₃₄Ge₂₉Te₃₇", "family": "selector and phase-change alloys", "design": {"base": "Ge", "second": "Te", "second_percent": 37, "third": "As", "third_percent": 34, "fourth": null, "fourth_percent": 0}, "nominal_atomic_percent": {"As": 34.0, "Ge": 29.0, "Te": 37.0}, "method": "One cell of this glass, which learned potentials quenched from the melt and DFT then relaxed. One cell's values scatter about the glass's. The melts were cooled under a load, which was chosen to bring six trial glasses near their measured densities. So fast a quench leaves more disorder than a real glass has, and the composition may really crystallise or unmix. VASP then calculated the cells in r²SCAN+rVV10 at one k-point, without spin. A cell counts as relaxed if no force is over 0.15 eV/Å. A learned potential proposes how the ions follow a strain or a field, and directions in which it slides are pinned. That can leave one cell's modulus a fifth too high. The moduli are Voigt's averages, an upper bound. Neighbours are counted within 0.4 Å of the sum of their covalent radii but not across four-membered rings, and their means are over the atoms. The mean bond length averages each kind of bond's median. The formation energy is from the elements' crystals and molecules, whose runs had their own cutoff and k-meshes, with no correction. The electrons' responses are plain r²SCAN's. The spectrum is of independent electrons on a finer mesh, with the empty bands raised by HSE06's shift. Tauc's line is fitted where α is 100,000 to 400,000 per cm. The index is at 1550 nm, from that spectrum alone. The index leaves out the defects' absorption, below the Tauc gap or under 0.25 eV in r²SCAN. A nearly gapless cell's index can be a fifth from the others'.", "check_against_measurements": {"summary": "Against measurements on chalcogenide films and glasses, this method's mean error, and its root-mean-square error in a change, were: density 3% low and 4% (32 cases, and 1 with no value); Young's modulus 14% low and 20% (32 cases); index 7% high and 11% (18 cases); dielectric constant κ 4% high and 24% (8 cases, and 2 with no value); Tauc gap 22% low and 29% (27 cases). Over amorphous materials of all sorts, they were 1% high and 2% for 50 bond lengths, and 1% high and 13% for 53 coordination numbers. Between like materials the Tauc gap did no better than predicting no change. There were too few cases to judge dielectric constant κ. No formation energy or thermal conductivity was compared.", "properties": {"density": {"bar": "met", "least_change_taken_as_resolved": "10%"}, "Young's modulus": {"bar": "missed, with an error in a change of 20%, against a bar of 13% and 44% for predicting no change", "least_change_taken_as_resolved": "22%"}, "refractive index": {"bar": "missed, with an error in a change of 11%, against a bar of 3.5% and 22% for predicting no change", "least_change_taken_as_resolved": "13%"}, "mean bond length": {"bar": "missed, with an error in a change of 2.7% among films, against a bar of 2% and 22% for predicting no change", "least_change_taken_as_resolved": "4%"}, "mean coordination number": {"bar": "missed, with an error in a change of 13% (15% among films), against a bar of 10% and 69% for predicting no change", "least_change_taken_as_resolved": "17%"}}, "failed": {"Tauc gap, between like materials": "an error in a change of 29%, against a bar of 9% and 24% for predicting no change"}}, "atoms_in_the_cell": {"As": 34, "Ge": 29, "Te": 37}, "density_g_per_cm3": 5.241, "youngs_modulus_gpa": 29.836, "mean_coordination": 2.94, "mean_bond_length_angstrom": 2.584, "formation_energy_ev_per_atom": 0.09, "refractive_index": 4.53, "tauc_gap_ev": 0.371, "bulk_modulus_gpa": 22.838, "shear_modulus_gpa": 11.634, "hse06_gap_between_levels_at_gamma_ev": 0.59, "failures": ["It gave no response to a field. Its gap in r²SCAN is under 0.25 eV, which is too narrow for a finite field."], "structure_from_the_learned_potential": {"cubic_cell_side_angstrom": 14.404, "positions_angstrom": {"As": [[5.032, 3.554, 9.154], [4.117, 12.875, 10.826], [9.993, 2.901, 10.151], [1.929, 9.575, 11.144], [8.742, 9.316, 4.695], [10.737, 7.693, 1.818], [12.565, 9.368, 10.846], [14.35, 10.141, 12.467], [3.424, 0.325, 1.826], [11.912, 11.525, 14.397], [11.578, 8.506, 14.032], [5.935, 7.567, 9.89], [9.5, 7.432, 13.166], [2.859, 0.282, 7.603], [2.211, 7.124, 10.954], [4.633, 11.619, 6.053], [13.716, 11.816, 1.624], [7.021, 8.884, 8.002], [6.741, 10.915, 9.361], [8.11, 3.27, 3.517], [3.052, 10.742, 7.693], [3.655, 7.464, 8.935], [14.201, 12.523, 11.675], [3.848, 3.705, 11.346], [11.118, 8.996, 5.379], [1.528, 12.62, 7.874], [11.481, 4.127, 8.547], [10.977, 6.519, 5.32], [13.219, 5.598, 4.907], [8.493, 4.588, 11.102], [8.352, 1.739, 8.779], [4.926, 14.333, 8.975], [4.374, 10.64, 9.856], [12.196, 9.162, 3.187]], "Ge": [[6.814, 5.298, 9.367], [1.711, 13.106, 10.245], [5.492, 11.416, 1.628], [8.171, 13.162, 0.958], [6.465, 8.339, 13.153], [6.254, 2.065, 2.17], [9.096, 9.506, 2.254], [6.166, 12.577, 7.716], [2.984, 6.637, 13.383], [3.468, 5.156, 8.07], [13.287, 4.018, 2.839], [9.888, 2.507, 1.965], [14.322, 14.081, 0.94], [10.133, 5.897, 7.569], [12.948, 2.858, 13.92], [3.149, 8.566, 3.68], [12.388, 11.744, 10.101], [1.441, 10.628, 0.659], [3.461, 3.52, 4.079], [12.712, 5.745, 11.308], [13.182, 11.634, 4.09], [1.182, 0.647, 2.851], [8.568, 6.797, 4.577], [14.047, 7.696, 3.821], [9.806, 14.195, 8.414], [0.124, 6.511, 9.743], [3.143, 2.264, 0.257], [10.094, 11.723, 1.572], [10.229, 6.361, 11.08]], "Te": [[10.752, 12.85, 3.809], [1.537, 1.242, 9.673], [11.989, 1.666, 3.29], [10.151, 12.954, 10.722], [5.334, 5.513, 12.664], [12.45, 11.646, 7.544], [8.764, 1.116, 0.047], [4.089, 5.599, 5.528], [4.351, 4.26, 1.699], [8.409, 13.011, 6.538], [12.087, 0.113, 7.167], [3.757, 9.329, 13.249], [5.407, 9.13, 5.859], [1.152, 8.981, 5.489], [2.092, 13.527, 14.013], [11.019, 4.404, 0.516], [1.236, 7.787, 1.754], [12.299, 0.325, 13.892], [7.689, 5.271, 6.806], [13.531, 6.699, 13.595], [0.929, 2.79, 4.472], [8.632, 9.754, 12.346], [7.439, 0.689, 11.031], [4.78, 1.342, 4.43], [11.217, 2.874, 6.274], [0.701, 13.426, 4.787], [4.858, 1.641, 12.579], [7.711, 5.616, 2.426], [3.107, 11.251, 2.787], [6.558, 8.931, 1.551], [6.182, 12.535, 13.741], [14.033, 8.849, 8.677], [13.428, 3.271, 11.405], [0.888, 4.634, 8.101], [6.881, 12.937, 3.248], [9.992, 8.025, 9.109], [0.761, 3.62, 0.732]]}}, "structure_relaxed_by_dft": {"cubic_cell_side_angstrom": 14.375, "positions_angstrom": {"As": [[4.988, 3.475, 9.121], [4.126, 12.735, 10.811], [10.057, 2.922, 10.034], [1.877, 9.486, 11.045], [8.736, 9.456, 4.618], [10.662, 7.606, 1.764], [12.515, 9.288, 10.909], [14.325, 10.022, 12.497], [3.35, 0.275, 1.72], [11.927, 11.596, 14.33], [11.526, 8.465, 13.978], [5.921, 7.481, 9.844], [9.426, 7.409, 13.151], [2.906, 0.264, 7.605], [2.247, 7.028, 10.908], [4.659, 11.608, 5.949], [13.731, 11.707, 1.608], [7.037, 8.76, 7.942], [6.718, 10.794, 9.304], [8.154, 3.294, 3.573], [3.051, 10.716, 7.558], [3.646, 7.429, 8.863], [14.232, 12.427, 11.742], [3.735, 3.712, 11.279], [11.114, 9.076, 5.275], [1.527, 12.602, 7.825], [11.582, 4.275, 8.551], [10.912, 6.599, 5.317], [13.1, 5.631, 4.895], [8.491, 4.445, 11.108], [8.464, 1.853, 8.521], [4.96, 14.21, 8.995], [4.344, 10.541, 9.752], [12.144, 9.125, 3.062]], "Ge": [[6.791, 5.186, 9.388], [1.724, 12.991, 10.216], [5.48, 11.364, 1.673], [8.143, 13.234, 0.917], [6.494, 8.27, 13.096], [6.253, 1.959, 2.35], [9.06, 9.485, 2.161], [6.182, 12.49, 7.661], [3.065, 6.639, 13.338], [3.459, 5.12, 7.997], [13.198, 4.116, 2.688], [9.869, 2.598, 1.931], [14.251, 14.01, 0.966], [10.137, 5.963, 7.598], [12.951, 2.673, 13.859], [3.13, 8.559, 3.802], [12.339, 11.722, 10.224], [1.467, 10.433, 0.666], [3.561, 3.503, 4.12], [12.686, 5.709, 11.344], [13.165, 11.609, 4.07], [1.146, 0.682, 2.836], [8.45, 6.922, 4.656], [13.978, 7.69, 3.815], [9.776, 14.154, 8.416], [0.121, 6.422, 9.752], [3.125, 2.296, 0.292], [10.041, 11.72, 1.484], [10.177, 6.316, 11.072]], "Te": [[10.699, 12.721, 3.792], [1.556, 1.2, 9.674], [11.97, 1.754, 3.252], [10.126, 13.029, 10.801], [5.367, 5.431, 12.588], [12.421, 11.609, 7.655], [8.629, 1.247, 0.001], [4.101, 5.682, 5.478], [4.473, 4.186, 1.717], [8.419, 12.986, 6.498], [12.086, 0.127, 7.251], [3.823, 9.323, 13.148], [5.388, 9.081, 5.723], [1.076, 8.993, 5.53], [2.087, 13.547, 13.994], [11.093, 4.455, 0.521], [1.253, 7.696, 1.763], [12.087, 0.083, 14.039], [7.735, 5.148, 6.852], [13.525, 6.706, 13.654], [1.007, 2.881, 4.38], [8.612, 9.784, 12.349], [7.414, 1.228, 10.899], [4.874, 1.385, 4.708], [11.253, 2.886, 6.35], [0.531, 13.538, 4.821], [4.708, 1.647, 12.557], [7.585, 5.654, 2.567], [3.093, 11.236, 2.804], [6.498, 8.842, 1.532], [6.102, 12.52, 13.774], [14.061, 8.854, 8.789], [13.378, 3.187, 11.34], [0.884, 4.596, 8.033], [6.875, 12.926, 3.254], [9.836, 8.079, 9.155], [0.86, 3.757, 0.459]]}}, "run_times": ["melt and quench on a learned NEP in LAMMPS, and an anneal on PET-MAD-S 1.6, 6 runs (100 atoms): 1,031 to 1,381 s each on 4 vCPUs (AMD EPYC).", "r²SCAN+rVV10 relaxation in VASP, 6 runs (100 atoms): 283 to 1,254 s each on 16 vCPUs (AMD EPYC, Intel Xeon).", "r²SCAN response to a field in VASP, with no result: 87 s on 16 vCPUs (AMD EPYC).", "r²SCAN+rVV10 elastic constants in VASP, 6 runs (100 atoms): 584 to 1,322 s each on 16 vCPUs (AMD EPYC, Intel Xeon).", "HSE06 levels in VASP, 4 runs (100 atoms): 204 to 287 s each on 16 vCPUs (AMD EPYC, Intel Xeon).", "r²SCAN optical spectrum in VASP, 4 runs (100 atoms): 515 to 742 s each on 16 vCPUs (AMD EPYC, Intel Xeon).", "r²SCAN response to a field in VASP, 3 runs (100 atoms): 2,438 to 4,072 s each on 16 vCPUs (AMD EPYC).", "r²SCAN+rVV10 force constants in VASP, 3 runs (100 atoms): 441 to 847 s each on 16 vCPUs (AMD EPYC, Intel Xeon)."]}